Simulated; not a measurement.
{"formula": "Al2Si2O7", "space_group": "C2/c", "property": "point defect", "of": {"defect": "Cl on O's site", "site": ["O", "8f", 0.2144, 0.4209, 0.106]}, "method": {"name": "HSE06 supercell at one k-point, with the atoms held where r²SCAN left them after a search in PBEsol, and corrected for its size", "program": "VASP 6.6.1, with our DFT code for the band gap and the permittivities, and pydefect 0.10.1 for the correction", "known_error": "Twenty donors' levels were 0.13 eV from measured ones on average, but the eight deeper than 0.1 eV were 0.3 off and the worst 1.2."}, "notes": ["Only the nearest neighbours are listed, so longer bonds may be left out.", "The remaining notes are on the crystal's structure and ground state.", "The gap in r²SCAN is typically 20 to 30% too narrow, by our tests."], "caution": "Some of these results are doubtful; see the notes after them.", "structure": {"cell": {"a": 6.91, "b": 7.656, "c": 9.4, "beta": 111.5}, "sites": [["Al", "8f", 0.1753, 0.0743, 0.4782], ["Si", "8f", 0.2386, 0.2533, 0.7953], ["O", "4e", 0, 0.6817, 0.25], ["O", "8f", 0.1078, 0.0901, 0.1055], ["O", "8f", 0.2144, 0.4209, 0.106], ["O", "8f", 0.2192, 0.2685, 0.366]], "relaxed_in": "r²SCAN", "starting_structure": "a calculated one from the Materials Project"}, "values": {"host_band_gap_eV": 7.19, "stable_charges": [1, -1], "transition_levels": [{"charges": "+1/-1", "above_valence_band_eV": 5.54, "below_conduction_band_eV": 1.65}]}, "ground_state": {"method": "r²SCAN", "program": "our DFT code", "energy_above_hull_meV_per_atom": 8, "magnetic_order": "none"}, "notes_on_the_results": {"notes": ["Charges from +1 to −1 were calculated, in a supercell of 88 atoms whose images lie 9.5 Å apart. There, at one mean-value k-point, away from Γ, VASP relaxed 14 defect structures with PBEsol, and then, with r²SCAN, the best at each charge that the defect held. A relaxation stops, often at its first step in the second functional, once it is predicted to gain under 4 meV more in the first or 8 meV in the second, and that gain is counted. One that runs out of steps may have up to 50 meV left. The size correction (after Kumagai and Oba) uses a static permittivity of 5.7 to 7.1 by axis. Of three sites it is on the one that is lowest at a charge of +1, by 1.46 and 1.57 eV in PBEsol. Its other charges were started only there, and on another site its levels may differ. Of the four sites that O has, only three were calculated.", "VASP then ran HSE06 on three of the defect's structures and on the perfect cell, with the atoms held. Those are the states that were stable in r²SCAN or might become so, and the hybrid hasn't tested any other charge. The valence-band top is the perfect cell's highest level, moved by r²SCAN's step from its k-point to the true top, and the gap of 7.2 eV is HSE06's by our DFT code.", "As the Fermi level rises through the gap, the defect's charge goes from +1 to −1. (+1/−1) lies 5.54 eV above the valence-band top and 1.65 eV below the conduction-band bottom. It takes more than one electron at once (negative U), and there the charge 0 lies 0.66 eV higher.", "Counting from the valence-band top, the study from r²SCAN's energies, in the same gap, has (+1/−1) at 5.53 eV.", "At a charge of +1, it has 1 Al at 2.14 Å and 1 Si at 2.52 Å, where O had 1 Si at 1.59 Å and 1 Al at 1.74 Å, and lies 0.4 Å off the site, and one Si atom has moved 0.9 Å away from the defect's site. At a charge of −1, it has 2 Al at 2.26 Å and 1 O at 2.62 Å, where O had 1 Si at 1.59 Å and 1 Al at 1.74 Å (of which 1 Si is now 2.79 Å away), and lies 1.5 Å off the site, and one O atom has moved 1.0 Å away from the defect's site.", "HSE06 often makes so wide a gap too narrow, by a few tenths of an eV or, in the widest, by over 2 eV, so levels may lie further from one edge or both than is given, and one just inside the true gap may be missed."]}, "run_times": {"this_property": ["Our DFT code, r²SCAN single point (22 atoms, 45 k-points): 8 s on 4 vCPUs (AMD EPYC).", "Our DFT code, HSE06 single point (22 atoms, 30 k-points): 32 s on 16 vCPUs (AMD EPYC).", "Our DFT code, r²SCAN single point with band energies (22 atoms, 108 k-points, bands at 4 k-points): 6 s on 16 vCPUs (AMD EPYC).", "Our DFT code, r²SCAN DFPT Γ-point phonons, permittivity and Born charges with their ground state (22 atoms, 45 k-points, further k-points of its own for the field's response): 4 s on one H100 GPU.", "pydefect, finite-size charge corrections, 15 runs: 2 to 3 s each on 4 vCPUs, summing to 31 s.", "Its runs, timed or not, include those on the perfect crystal, and the semilocal search for the defect's structures."]}}